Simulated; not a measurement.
{"formula": "Sr3GaRhO6", "space_group": "R-3c", "property": "lattice thermal conductivity", "of": {"temperature_K": 600}, "method": {"name": "the phonons' Boltzmann equation with three-phonon, four-phonon and isotope scattering, and wave-like tunnelling between branches, on forces from r²SCAN", "program": "The DFT code, phono3py 4.13 and FourPhonon 1.3, with our own scripts for the force constants", "known_error": "In our tests near 300 K, some in PBEsol, crystals that were too anharmonic for this method or had imaginary modes came out at 0.3 to 4 times the measured value."}, "notes": ["The crystal is taken as perfectly ordered, and any mixing of its elements on one kind of site, as in a solid solution, would usually lower the conductivity, and greatly if their masses differ widely.", "Wavevectors q are in the reciprocal axes of the conventional cell.", "The remaining notes are on the crystal's structure and ground state.", "In our tests on compounds of Rh, Ir, Pd, Pt or Au with oxygen or a halogen, the gap in r²SCAN was typically 30 to 50% narrower than HSE06's, which may itself be too wide."], "caution": "Some of these results are doubtful; see the notes after them.", "values": {"conductivity_W_per_m_K": null}, "structure": {"cell": {"a": 9.548, "c": 11.073}, "sites": [["Sr", "18e", 0.3707, 0, 0.25], ["Ga", "6a", 0, 0, 0.25], ["Rh", "6b", 0, 0, 0], ["O", "36f", 0.0196, 0.1681, 0.3765]], "relaxed_in": "r²SCAN", "starting_structure": "a guess, made by putting other elements into another crystal's structure, and relaxing or resizing it with learned potentials"}, "ground_state": {"method": "r²SCAN", "program": "dft", "energy_above_hull_meV_per_atom": 0, "magnetic_order": "none"}, "notes_on_the_results": {"notes": ["The conductivity isn't settled, since at 600 K the calculated widths of its phonons are on average 12.0% of their frequencies, and we trust this perturbation theory only up to 8%. The fitted force constants give no imaginary phonon.", "The solution itself came to 1.96 W/(m K), as a mean over directions. That and the figures below may be far off, and count as no values. In our tests, crystals that were too anharmonic mostly came out at 0.4 to 0.9 times their measured conductivities, but CuI at 4 times. The force constants were fitted to the forces in 64 randomly displaced supercells, with Born charges found by perturbation theory with r²SCAN.", "By direction, the solution came to 1.63 W/(m K) in the plane of a and b, and 2.62 along c.", "The heat capacity is 2.96 MJ/(m³ K). In displacements as large as classical thermal motion's, the cubic forces are 21% of the harmonic ones. The strongest bonds set that figure, which says little of a loosely held atom. Over all the modes, most of which carry little heat, the phonons' widths are on average 12.0% of their frequencies. Four-phonon collisions make 16% of the scattering of those that carry the heat.", "Half of the heat is carried by phonons below 59 cm⁻¹, and nine tenths below 266, in a spectrum that reaches 638. Half is carried by free paths of over 8.7 nm, in modes that hold 0.69% of the heat capacity. Half is carried by phonons that are faster than 3.2 km/s, and half by those that live longer than 2.2 ps. These medians follow whichever modes still carry the heat, so more scattering can raise them.", "By frequency, in steps of 100 cm⁻¹ from zero, the shares of the heat are 71, 14, 6, 2, 1 and 4%, with 1% above 600. By branch, counted from the lowest at each wavevector, the first 6 carry 20, 26, 24, 2, 1 and 0%, and the other 60 together 27%.", "These are the 8 modes with the largest shares of the heat on this mesh of 375 wavevectors, each with its number of equivalent wavevectors, its frequency, speed and lifetime, and their joint share: branch 3 at q = (1/5, 0, 0), ×6, 48 cm⁻¹, 5.9 km/s, 5.7 ps, 7.2%; branch 2 at q = (1/5, 0, 0), ×6, 27 cm⁻¹, 3.4 km/s, 10 ps, 4.4%; branch 2 at q = (1/5, 0, 1/5), ×6, 38 cm⁻¹, 3.8 km/s, 9.0 ps, 3.9%; branch 2 at q = (0, 1/5, 1/5), ×6, 39 cm⁻¹, 3.7 km/s, 8.2 ps, 3.4%; branch 1 at q = (1/5, 0, 0), ×6, 23 cm⁻¹, 2.8 km/s, 9.7 ps, 2.9%; branch 3 at q = (0, 1/5, 1/5), ×6, 56 cm⁻¹, 5.4 km/s, 3.3 ps, 2.8%; branch 3 at q = (0, 0, 1/5), ×2, 40 cm⁻¹, 6.5 km/s, 6.5 ps, 2.6%; branch 3 at q = (1/5, 0, 1/5), ×6, 59 cm⁻¹, 5.5 km/s, 2.6 ps, 2.4%. The modes nearest Γ also stand for the longer waves that the mesh misses, so their shares, and those of the lowest frequencies, depend on the mesh. The four-phonon rates are sampled at random, so the lifetime and share of a mode that is scattered mostly that way can be far off.", "It would be 13% higher without four-phonon scattering, the same with one isotope of each element, and the same by relaxation times. Tunnelling between modes gives 39% of it, or 0.76 W/(m K), which is left out of the shares of the heat above. Our own correction for the longest sound waves, which phono3py's mesh samples poorly, gives 9% of the conductivity. In grains of 100 nm, whose walls scatter every phonon, it is 1.80 W/(m K), or 92% as much. That includes 0.76 W/(m K) of tunnelling, which was calculated again with the walls' scattering added to the modes' widths. Of the heat in those grains, tunnelling aside, half is carried below 71 cm⁻¹ and nine tenths below 298, and the lowest three branches carry 66%. With tunnelling, the conductivity within such a grain is 1.47 W/(m K) along a, 1.47 along b and 2.46 along c. Tunnelling isn't calculated again for the mean values without four-phonon scattering and with one isotope of each element, but is held at 0.76 W/(m K).", "By the fitted force constants, the lowest optical mode at Γ is 111 cm⁻¹, moving the atoms mostly along c, with 96% of its kinetic energy on Sr; and the lowest mode of the waves that double the cell, at q = (1/2, 0, 1/2), is 74 cm⁻¹, moving the atoms mostly perpendicular to c, with 56% of its kinetic energy on Sr, 16% on O, 14% on Rh and 14% on Ga. A mode can be low because its atoms are heavy, so these shares needn't show which atom is held most loosely.", "At 600 K its phonons are strongly damped. Heat then also shifts their frequencies, which is left out, and can change the value by a third or more.", "A separate calculation of its harmonic spectrum, by frozen waves, found no imaginary mode at its own wavevectors."]}, "run_times": {"this_property": ["Drawing of randomly displaced supercells: 3 s on 4 vCPUs (AMD EPYC).", "r²SCAN single point, 62 runs: from 11 s (88 atoms, 4 k-points) to 38 s (110 atoms, 2×2×2 k-mesh) on 16 vCPUs (AMD EPYC), summing to 18 min.", "r²SCAN single point, 6 runs (66 atoms, 4 k-points): 23 to 26 s each on 4 vCPUs (AMD EPYC), summing to 2.4 min.", "r²SCAN DFPT permittivity and Born charges with their ground state (22 atoms, 54 k-points, further k-points of its own for the field's response): 20 s on 16 vCPUs (AMD EPYC).", "phono3py and FourPhonon, phonon Boltzmann transport with three-phonon scattering and randomly sampled four-phonon processes, after a fit of force constants to given forces (22 atoms, 375 three-phonon q-points): 5.5 min on 16 vCPUs (AMD EPYC).", "Together these used 6.6 vCPU-hours."]}}